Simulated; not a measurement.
{"formula": "Cs2B12H12", "space_group": "Fm-3", "property": "surface energy and band edges", "of": {"face": "(3 3 1)", "termination": "H, with half a plane of H at 0.69 Å, BH (out of B2H) at 1.13 Å, H (out of BH) at 1.39 Å, B (out of BH) at 1.54 Å, B (out of B2H) at 1.79 Å, B at 1.95 Å, CsH at 2.08 Å, half a plane of H at 2.26 Å, B at 2.35 Å, B at 2.45 Å, H at 2.59 Å and B at 3.01 Å beneath it as cut"}, "method": {"name": "r²SCAN on a slab, with HSE06 for the band edges that are marked so", "program": "dft", "known_error": "In our tests on ten faces, ionisation energies were on average 0.4 eV off in HSE06 and 0.8 in r²SCAN, and up to 1.1 and 1.7 too low (MgO), and seven faces' affinities 0.3 and 0.4 eV off on average, and up to 0.9 and 1.2; the surface energy is untested."}, "notes": ["The band edges are the crystal's own, and leave out the face's states in the gap.", "The cut isn't flat, but goes round some atoms.", "The cut breaks 13.0 Cs–H (3.13 Å) bonds per nm², for the two new faces together.", "The slab is bare and stoichiometric. A learned potential (PET-OMat) chose its cut and starting positions, from which r²SCAN relaxed it, with its middle held. A reconstruction may have been missed.", "The remaining notes are on the crystal's structure and ground state.", "The gap in r²SCAN is typically 20 to 30% too narrow, by our tests."], "caution": "Some of these results are doubtful; see the notes after them.", "values": {"surface_energy_J_per_m2": 0.1, "ionisation_energy_eV": 7.31, "electron_affinity_eV": 1.39, "ionisation_energy_hse06_eV": 7.76, "electron_affinity_hse06_eV": 1.29, "gap_at_face_eV": 5.46, "filled_surface_states_above_valence_top_eV": 0.46, "tensile_surface_stress_averaged_over_directions_N_per_m": 0.1, "outer_atoms_move_out_from_slab_middle_A": {"H": -0.06}}, "structure": {"cell": {"a": 11.272}, "sites": [["Cs", "8c", 0.25, 0.25, 0.25], ["B", "48h", 0, 0.0787, 0.1275], ["H", "48h", 0, 0.1338, 0.2184]], "relaxed_in": "r²SCAN", "starting_structure": "a measured one from the Crystallography Open Database", "slab": {"atoms": 156, "thickness_A": 15.5, "surface_cell": {"a": 7.97, "b": 17.82, "gamma": 77.1}}}, "ground_state": {"method": "r²SCAN", "program": "dft", "energy_above_hull_meV_per_atom": 0, "magnetic_order": "none"}, "notes_on_the_results": {"notes": ["The face is weakly bound and r²SCAN lacks long-range dispersion forces, so its surface energy may be too low."]}, "run_times": {"this_property": ["The learned potential PET-OMat, first guess at the structure, which DFT may not use (26 atoms): 8 s on 4 vCPUs (Intel Xeon).", "The learned potential PET-OMat, screening and relaxations of candidate slabs, 4 runs: from 1.8 min (at most 128 atoms, 1 face) to 4.1 min (at most 200 atoms, 4 faces) on 16 vCPUs, summing to 12 min.", "r²SCAN relaxation in a fixed cell, 6 runs (cell with vacuum): from 12 s (52 atoms, 9 k-points, 3 steps) to 74 s (156 atoms, 3 k-points, 5 steps) on 16 vCPUs, summing to 3.4 min.", "r²SCAN single point, 8 runs (cell with vacuum): from 8 s (52 atoms, 9 k-points) to 54 s (156 atoms, 6 k-points) on 16 vCPUs, summing to 3.1 min.", "r²SCAN single point, 4 runs: from 13 s (26 atoms, 36 k-points) to 20 s (26 atoms, 60 k-points) on 4 vCPUs (Intel Xeon), summing to 66 s.", "r²SCAN single point with band energies, 3 runs (cell with vacuum): from 22 s (78 atoms, 9 k-points, bands at 8 k-points) to 3.6 min (156 atoms, 6 k-points, bands at 17 k-points) on 16 vCPUs (AMD EPYC), summing to 4.9 min.", "r²SCAN single point with band energies, 2 runs (26 atoms, bands at 1 k-point): 6 s (16 k-points) and 6 s (3×3×3 k-mesh) on 4 vCPUs (Intel Xeon).", "HSE06 single point with band energies (26 atoms, 16 k-points, bands at 2 k-points): 8 s on 16 vCPUs (AMD EPYC).", "HSE06 single point, 3 runs (cell with vacuum): from 18 s (52 atoms, 4 k-points) to 80 s (78 atoms, 4 k-points) on 16 vCPUs, summing to 2.8 min.", "Together these used 7.1 vCPU-hours.", "These runs were for 3 cuts of its faces together."]}}